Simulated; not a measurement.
{"formula": "InAlSb2", "space_group": "I-42d", "property": "electric field gradients and quadrupole couplings", "method": {"name": "r²SCAN+rVV10", "program": "dft", "known_error": "In our tests on 74 crystals, 83 quadrupole couplings of various elements lay typically 10% from the measured ones, and within 25% four times in five, though small ones can be far off."}, "notes": ["The gradients are for atoms at rest. Vzz is the tensor's principal value of largest size. A coupling is the size of eQVzz/h, for the isotope's tabulated quadrupole moment Q (Stone, IAEA, INDC(NDS)-0833, 2021).", "Spin–orbit coupling is left out, which can move the gradients at and beside In and Sb. In our tests it moved some heavy elements' by next to nothing, and Bi's in Bi₂Se₃ by over half.", "The remaining notes are on the crystal's structure and ground state.", "Without spin–orbit coupling, a narrow gap in r²SCAN+rVV10 of a compound of Sb, Te, Hg or Tl can be too wide as well as too narrow.", "With spin–orbit coupling a gap in r²SCAN+rVV10 is usually too narrow, so it needn't be nearer the real one than the gap without."], "structure": {"cell": {"a": 6.335, "c": 12.638}, "sites": [["In", "4a", 0, 0, 0], ["Al", "4b", 0, 0, 0.5], ["Sb", "8d", 0.271, 0.25, 0.125]], "relaxed_in": "r²SCAN+rVV10", "starting_structure": "a calculated one from the Alexandria database"}, "values": {"sites": {"In": {"Vzz_1e21_V_per_m2": 1.02, "asymmetry": 0.0, "isotope": "115In", "quadrupole_coupling_size_MHz": 19.1, "highest_NQR_line_MHz": 3.18}, "Al": {"Vzz_1e21_V_per_m2": -0.189, "asymmetry": 0.0, "isotope": "27Al", "quadrupole_coupling_size_MHz": 0.67, "highest_NQR_line_MHz": 0.201}, "Sb": {"Vzz_1e21_V_per_m2": -5.34, "asymmetry": 0.8, "Vzz_axis": "at 33° to its shortest bond (to Al)", "isotope": "121Sb", "quadrupole_coupling_size_MHz": 70.1, "highest_NQR_line_MHz": 19.2}}}, "ground_state": {"method": "r²SCAN+rVV10", "program": "dft", "energy_above_hull_meV_per_atom": 0, "magnetic_order": "none"}, "notes_on_the_results": {"notes": ["By Löwdin's projections, Sb's p orbital along the axis of Vzz holds 1.20 electrons, and the two across it 1.19 each on average. These counts move charge from anions to cations, so they compare only between sites with like neighbours, and to about 0.03 electron. So small an imbalance says little about the gradient."]}, "run_times": {"this_property": ["r²SCAN+rVV10 single point with electric field gradients (8 atoms, 147 k-points): 33 s on 4 vCPUs (Intel Xeon).", "r²SCAN+rVV10 single point (8 atoms, 147 k-points): 39 s on 4 vCPUs (Intel Xeon).", "Together these used 4.8 vCPU-minutes."]}}